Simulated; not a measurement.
{"formula": "Ni2InAs", "space_group": "Pbcm", "property": "electric field gradients and quadrupole couplings", "method": {"name": "r²SCAN", "program": "our DFT code", "known_error": "In our tests on 74 crystals, 83 quadrupole couplings of various elements lay typically 10% from the measured ones, and within 25% four times in five, though small ones can be far off."}, "notes": ["The gradients are for atoms at rest. Vzz is the tensor's principal value of largest size. A coupling is the size of eQVzz/h, for the isotope's tabulated quadrupole moment Q (Stone, IAEA, INDC(NDS)-0833, 2021). A site's number counts its element's sites in the structure's order.", "Spin–orbit coupling is left out, which can move the gradients at and beside In. In our tests it moved some heavy elements' by next to nothing, and Bi's in Bi₂Se₃ by over half."], "caution": "Some of these results are doubtful; see the notes after them.", "structure": {"cell": {"a": 7.507, "b": 6.463, "c": 5.07}, "sites": [["Ni", "4c", 0.0933, 0.25, 0], ["Ni", "4c", 0.6687, 0.25, 0], ["In", "4d", 0.3863, 0.1007, 0.25], ["As", "4d", 0.1256, 0.5624, 0.25]], "relaxed_in": "r²SCAN", "starting_structure": "a calculated one from the Alexandria database"}, "values": {"sites": {"Ni1": {"Vzz_1e21_V_per_m2": -2.09, "asymmetry": 0.75, "isotope": "61Ni", "quadrupole_coupling_size_MHz": 8.19, "highest_NQR_line_MHz": 4.46}, "Ni2": {"Vzz_1e21_V_per_m2": -2.61, "asymmetry": 0.17, "isotope": "61Ni", "quadrupole_coupling_size_MHz": 10.2, "highest_NQR_line_MHz": 5.14}, "In": {"Vzz_1e21_V_per_m2": -8.16, "asymmetry": 0.23, "isotope": "115In", "quadrupole_coupling_size_MHz": 152, "highest_NQR_line_MHz": 25.3}, "As": {"Vzz_1e21_V_per_m2": -5.39, "asymmetry": 0.44, "Vzz_axis": "at 40° to its shortest bond (to Ni)", "isotope": "75As", "quadrupole_coupling_size_MHz": 40.6, "highest_NQR_line_MHz": 20.9}}}, "ground_state": {"method": "r²SCAN", "program": "our DFT code", "energy_above_hull_meV_per_atom": 18, "magnetic_order": "none"}, "notes_on_the_results": {"notes": ["By Löwdin's projections, As's p orbital along the axis of Vzz holds 1.28 electrons, and the two across it 1.21 each on average. These counts move charge from anions to cations, so they compare only between sites with like neighbours, and to about 0.03 electron. In our tests an imbalance of under 0.2 electron followed the gradient poorly.", "The gradient at Ni1 and Ni2 is less sure than the known error says. In our repeats of gradients over 0.3 × 10²¹ V/m² that passed our other checks, our DFT code's and VASP's sizes differed by over a quarter at 17 of 48 sites of Ni and 12 of 44 of Ir, against 4% of all others.", "At Ni1, Ni2 and In, a coarser mesh of k-points may change the gradient by up to a quarter, or by 0.04 × 10²¹ V/m² where it is small.", "The remaining notes are on the crystal's structure and ground state.", "The crystal's relaxation began in space group P2_1/c with 16 atoms in the primitive cell, and ended within 0.03 Å of the higher symmetry of space group Pbcm."]}, "run_times": {"this_property": ["Our DFT code, r²SCAN single point with electric field gradients, 2 runs (16 atoms): 13 s (360 k-points) and 49 s (756 k-points) on 16 vCPUs (AMD EPYC).", "Our DFT code, r²SCAN single point (16 atoms, 350 k-points): 33 s on 16 vCPUs (AMD EPYC).", "Together these used 25 vCPU-minutes."]}}